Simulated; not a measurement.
{"formula": "TlAuCl4", "space_group": "C2/c", "property": "band gap under pressure", "method": {"name": "r²SCAN+rVV10, from cells of slightly less and more volume with the shape and atoms relaxed, at 0 K", "program": "dft", "known_error": "In our tests of r²SCAN on nine mostly stiff crystals without moments, the gap's dE/d ln V was on average 1.0 eV from the measured one and its dE/dP 7 meV per GPa, though a soft crystal's error per GPa can be many times that."}, "notes": ["The slopes leave out spin–orbit coupling, which can change them.", "The remaining notes are on the crystal's structure and ground state.", "In our tests on compounds of Rh, Ir, Pd, Pt or Au with oxygen or a halogen, the gap in r²SCAN+rVV10 was typically 30 to 50% narrower than HSE06's, which may itself be too wide."], "structure": {"cell": {"a": 11.974, "b": 5.681, "c": 9.704, "beta": 100.42}, "sites": [["Tl", "4e", 0, 0.2348, 0.25], ["Au", "4c", 0.25, 0.25, 0], ["Cl", "8f", 0.0569, 0.2568, 0.9276], ["Cl", "8f", 0.2307, 0.0571, 0.6495]], "relaxed_in": "r²SCAN+rVV10", "starting_structure": "a measured one from the Crystallography Open Database"}, "values": {"gap_slope_with_pressure_meV_per_GPa": -166, "gap_slope_with_log_volume_eV": 3.16, "least_direct_gap_slope_with_log_volume_eV": 3.16, "hydrostatic_bulk_modulus_GPa": 19.0}, "ground_state": {"method": "r²SCAN+rVV10", "program": "dft", "energy_above_hull_meV_per_atom": 0, "band_gap_eV": 1.66, "band_gap_with_spin_orbit_eV": 1.67, "magnetic_order": "none"}, "notes_on_the_results": {"notes": ["With 2% less and more volume (steps of 0.02 in ln V), and the shape and atoms relaxed, the pressure changes by +0.40 and −0.36 GPa, which is a bulk modulus of 19.0 GPa. Each 1% of volume changes a by 0.33%, b by 0.40% and c by 0.29%, and the angles too.", "The r²SCAN+rVV10 gap changes by −64 meV when squeezed and by +62 meV when stretched, so dE/d ln V is 3.16 eV and dE/dP is −166.5 meV per GPa.", "The gap stays direct, so the least direct gap has nearly the same slope."]}, "run_times": {"this_property": ["r²SCAN+rVV10 relaxation in a fixed cell, 7 runs (12 atoms, 128 k-points): from 10 s (1 step) to 23 s (3 steps) on 16 vCPUs (AMD EPYC), summing to 98 s.", "r²SCAN+rVV10 single point with band energies, 3 runs (12 atoms, 30 k-points): from 5 s (bands at 50 k-points) to 11 s (bands at 40 k-points) on 16 vCPUs (AMD EPYC), summing to 24 s.", "Together these used 33 vCPU-minutes."]}}